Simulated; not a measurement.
{"formula": "InGaGeF6", "space_group": "P3m1", "property": "relaxed structure and formation energy", "method": {"name": "r²SCAN+rVV10", "program": "dft", "known_error": "On layered crystals in our tests, it missed measured formation enthalpies by 0.08 eV per atom and volumes by 1.9% on average; but in 131 F-rich crystals, r²SCAN+rVV10, mostly without a U, made every volume smaller than the measured one, by 6% on average. Its competing phases and elements may have used one too. Put on one zero, their energies agreed within 0.13 meV per atom in nine of ten, but about one magnetic run in fifty ended in another state."}, "notes": ["The hull is built from a list of measured and predicted phases of these elements, in the same method. Most of those were relaxed by a learned potential and then loosely by DFT, which in a few left the potential's cell as it was.", "A label such as F1 counts that element's sites, in the structure's order.", "Our list of phases has no other structure of this formula, so none was compared.", "The gap of a halide in r²SCAN+rVV10 is typically 25 to 35% too narrow, by our tests."], "values": {"formation_energy_eV_per_atom": -2.393, "energy_above_hull_meV_per_atom": 180, "cohesive_energy_eV_per_atom": 4.07, "band_gap_eV": 3.56, "gap_is_direct": false, "least_direct_gap_eV": 3.62, "density_g_per_cm3": 4.2, "volume_Å3_per_atom": 16.32, "magnetic_order": "none", "dimensions_of_bonding": 2, "is_polar": true, "nearest_neighbours_Å": {"Ga–F": 1.84, "Ge–F": 1.96, "In–F": 2.38}, "neighbours": {"In": "3 F at 2.38 Å [distorted InF₃ trigonal pyramid]", "Ga": "6 F (3 at 1.84 and 3 at 1.97 Å) [GaF₆ octahedron, angles 87 to 95°]", "Ge": "3 F at 1.96 Å [GeF₃ trigonal pyramid]", "F1": "1 Ga at 1.84 Å and 1 In at 2.38 Å (Ga–F–In 165°)", "F2": "1 Ge at 1.96 Å and 1 Ga at 1.97 Å (Ge–F–Ga 109°)"}, "shortest_distances_of_other_pairs_Å": {"Ga–Ge": 3.21}, "lowest_mixture_of_other_formulas": [{"formula": "InGaF6", "space_group": "R-3", "share_of_atoms": 0.889, "formation_energy_eV_per_atom": -2.895, "structure_is_from": "Alexandria"}, {"formula": "Ge", "share_of_atoms": 0.111}], "energy_above_that_mixture_meV_per_atom": 180}, "structure": {"cell": {"a": 5.562, "c": 5.482}, "sites": [["In", "1a", 0, 0, 0], ["Ga", "1b", "1/3", "2/3", 0.4904], ["Ge", "1c", "2/3", "1/3", 0.4822], ["F", "3d", 0.1705, 0.8295, 0.3146], ["F", "3d", 0.5025, 0.4975, 0.6935]], "relaxed_in": "r²SCAN+rVV10", "before_relaxation": {"source": "a calculated one from the Alexandria database", "space_group": "P3", "cell": {"a": 5.679, "c": 5.696}, "sites": [["In", "1a", 0, 0, 0], ["Ga", "1b", "1/3", "2/3", 0.4876], ["Ge", "1c", "2/3", "1/3", 0.4773], ["F", "3d", 0.0046, 0.5487, 0.6869], ["F", "3d", 0.0991, 0.3539, 0.3107]]}}, "notes_on_the_results": {"notes": ["DFT reaches this structure both by itself and after a learned potential has taken the relaxation's first steps. No distortion of lower symmetry was looked for, except any that an order of spins or orbitals brings, so the crystal may be unstable against one.", "The crystal's relaxation began in space group P3 with 9 atoms in the primitive cell, and ended within 0.03 Å of the higher symmetry of space group P3m1.", "Through its 3 F, In shares corners with 3 Ga. Through its 6 F, Ga shares corners with 3 In and 3 Ge. Through its 3 F, Ge shares corners with 3 Ga.", "The strongest bonds, judged by their lengths, form layers, and the shortest contact between those is In–F at 3.25 Å.", "The formation energy is relative to fcc In, α-Ga, diamond Ge and F₂ molecules.", "No moments survive from a start with parallel spins.", "The band gap is indirect, from a point near k = (0.34, 0.31, 0.5) to K. The least direct gap lies at K. Here k is in the reciprocal axes of the conventional cell."]}, "run_times": {"relaxation_and_ground_state": ["The learned potential PET-MAD, first guess at the structure, which DFT may not use (9 atoms): 11 s on 4 vCPUs (Intel Xeon).", "r²SCAN+rVV10 single point, 2 runs (9 atoms, 4×4×4 k-mesh, spin-polarised): 7 to 8 s each on 4 vCPUs (AMD EPYC).", "r²SCAN+rVV10 relaxation, 4 runs (9 atoms): from 8 s (80 k-points, 2 steps) to 22 s (4×4×4 k-mesh, 10 steps) on 4 vCPUs (AMD EPYC), summing to 61 s.", "r²SCAN+rVV10 relaxation (9 atoms, 324 k-points, 2 steps): 8 s on 16 vCPUs (AMD EPYC).", "r²SCAN+rVV10 single point with band energies, 3 runs (9 atoms, 80 k-points): from 6 s (bands at 21 k-points) to 16 s (bands at 92 k-points) on 4 vCPUs (AMD EPYC), summing to 32 s.", "Together these used 10 vCPU-minutes."]}}